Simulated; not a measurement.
{"formula": "Ga2O3", "space_group": "R-3", "property": "band gap", "method": {"name": "HSE06, without phonons or spin–orbit coupling, but for the values that name the coupling", "program": "dft", "known_error": "In our tests on crystals other than halides to which it gave 4 to 6 eV, HSE06 missed 14 measured band gaps by 0.4 eV on average, nearly always too narrow, and 28 edges of absorption by as much, either way."}, "notes": ["HSE06's band edges were sought on its k-mesh, at points where the ground state's bands lie at or near their edges, and where its own levels pointed to a narrower gap. So a place that symmetry doesn't fix is usually taken from those bands, and is only rough.", "Coordinates of k are in the reciprocal axes of the conventional cell."], "caution": "The crystal's structure or ground state is in some doubt; see the notes after the results.", "values": {"band_gap_eV": 4.61, "gap_type": "indirect", "valence_top_at": "near k = (0.19, 0.16, 0.12)", "conduction_bottom_at": "Γ", "least_direct_gap_eV": 4.85, "least_direct_gap_at": "Γ", "band_gap_with_spin_orbit_eV": 4.61}, "measured": ["Measured on Ga2O3 (monoclinic, C2/m): band gap 4.9 eV.", "Measured on Ga2O3 (C2/m): band gap 4.9 eV (bulk).", "Measured on Ga2O3 (C2/m): band gap 4.8 eV (approximate).", "Measured on Ga2O3 (β, C2/m): smallest direct gap 4.9 eV (ARPES)."], "structure": {"cell": {"a": 5.024, "c": 13.85}, "sites": [["Ga", "3a", 0, 0, 0], ["Ga", "3b", 0, 0, 0.5], ["Ga", "6c", 0, 0, 0.2005], ["O", "18f", 0.0145, 0.3133, 0.0913]], "relaxed_in": "r²SCAN", "starting_structure": "a calculated one from the Alexandria database"}, "ground_state": {"method": "r²SCAN", "program": "dft", "energy_above_hull_meV_per_atom": 88, "band_gap_eV": 3.53, "magnetic_order": "none"}, "notes_on_the_results": {"notes": ["Spin–orbit coupling doesn't change the gap in r²SCAN on this structure, and so is taken not to change HSE06's.", "The remaining notes are on the crystal's structure and ground state.", "The crystal lies 88 meV per atom above another structure of this formula, a measured one (COD 2004987) in space group C2/m."]}, "run_times": {"this_property": ["HSE06 single point with band energies (10 atoms, 4×4×4 k-mesh, bands at 1 k-point): 10 s on 16 vCPUs (AMD EPYC).", "r²SCAN+SOC single point with band energies (10 atoms, 98 k-points, with a search for the band edges over many further k-points): 7 s on 16 vCPUs (AMD EPYC).", "Together these used 4.5 vCPU-minutes.", "Of these, the runs added for a study of the band edges with spin–orbit coupling (methods run: r²SCAN+SOC) used 1.9 vCPU-minutes.", "A calculation may also rest on runs that weren't added for it."]}}